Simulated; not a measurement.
{"formula": "Ba4Rh3NbO12", "space_group": "R-3m", "property": "optical response and colour of a metal", "method": {"name": "r²SCAN", "program": "dft", "known_error": "In our tests on 21 metals, its reflectance near 633 nm missed the measured one by 4 percentage points in the median, but by 19 to 28 in copper, TiN and AuAl₂, and in an earlier test by 38 in VN."}, "notes": ["The spectrum is that of independent particles, without local fields or spin–orbit coupling. The free electrons' damping isn't calculated, but taken as 0.1 eV. The transitions between bands are smeared by 0.1 eV, and their lifetimes, which would smooth peaks and dips, are left out.", "A reflectance is a flat surface's at normal incidence, and the colour is that of its mirror reflection in daylight. They and ε are means over polarisations. The film is free-standing and has that mean ε, and the sunlight is AM1.5G. The sphere is far smaller than the wavelength, and a value for a range is a mean over photon energy.", "Correlation, which makes the electrons of a narrow d band heavier, is left out, so the real plasma energies are probably lower.", "The lowest plasmon is taken as the first energy at which ε₁ rises through zero with an ε₂ under 2, or under 5 if that zero is sharp. The strongest peak of energy loss can lie far higher."], "structure": {"cell": {"a": 5.776, "c": 28.353}, "sites": [["Ba", "6c", 0, 0, 0.2137], ["Ba", "6c", 0, 0, 0.3709], ["Rh", "3a", 0, 0, 0], ["Rh", "6c", 0, 0, 0.087], ["Nb", "3b", 0, 0, 0.5], ["O", "18h", 0.1584, 0.8416, 0.9565], ["O", "18h", 0.1636, 0.8364, 0.5398]], "relaxed_in": "r²SCAN", "starting_structure": "a guess, made by putting other elements into another crystal's structure, and relaxing or resizing it with learned potentials"}, "values": {"unscreened_plasma_energy_of_free_electrons_eV": 0.17, "polarisation_of_plasmon_and_onset": "along c", "lowest_plasmon_eV": 1.55, "interband_onset_eV": null, "width_of_clear_window_above_plasmon_eV": 1.2, "reflectance_percent": {"450 nm": 23, "550 nm": 20, "633 nm": 17, "650 nm": 17}, "permittivity_at_633_nm": {"ε1": 5.9, "ε2": 0.44}, "interband_ε2": {"0.5 eV": 2.9, "0.75 eV": 10, "1 eV": 8.8, "1.25 eV": 2.4, "1.5 eV": 0.99, "2 eV": 0.38, "3 eV": 1.6, "5 eV": 6.6}, "colour_CIELAB": {"L*": 51, "a*": -1, "b*": -6, "C*": 6}, "sunlight_absorbed_by_an_opaque_piece_percent": 76, "daylight_through_a_10_nm_film_percent": 86, "width_of_hyperbolic_range_eV": 0.22, "absorption_of_a_small_sphere_in_water_um2_per_um3": {"400 to 700 nm": 1.7, "700 to 1350 nm": 5.6}, "mean_interband_ε2_from_800_to_2500_nm": 5.5}, "ground_state": {"method": "r²SCAN", "program": "dft", "energy_above_hull_meV_per_atom": 0, "magnetic_order": "none"}, "notes_on_the_results": {"notes": ["The free electrons' plasma energy is 0.17 eV (0.1 across c and 0.2 along c). The plasmon is given for light polarised along c, where the crystal conducts best. With the transitions between bands, the lowest plasmon lies at 1.55 eV, where that polarisation's ε₁ rises through zero and ε₂, with the free electrons' part, is 0.96. By axis, the lowest plasmons are: 6.23 eV across c and 1.55 eV along c.", "Up to 8 eV, the mean ε₂ of the transitions between bands has local peaks of 11 at 0.7 eV, 8.0 at 4.7 eV and 9.1 at 5.4 eV. For light polarised along c, the ε₂ of the transitions between bands is already over 1 at 0.3 eV, the lowest energy that is looked at, so no onset is given. But it falls under 1 higher up. Counting only energies below 5 eV, it stays there longest from 1.54 eV, and that stretch ends at 2.75 eV. It stays under 1 from the plasmon up to 2.75 eV, which is a clear window of 1.20 eV.", "At 633 nm, depending on the polarisation, it reflects 20% across c and 12% along c, a contrast of 7 points by the unrounded values.", "Between 0.5 and 5 eV, a small sphere of it in water absorbs with its most prominent peak at 1.40 eV, where its cross-section for each volume is 21 μm² per μm³ and ε is −2.9 + 2.2i for the polarisation that absorbs most. By 5 eV that cross-section has risen further, to 32. The sphere's plasmon needs ε₁ near −3.5 and a small ε₂.", "From 1.23 eV to 1.45 eV the crystal is hyperbolic: ε₁ is negative for one polarisation and positive for another, and in both larger in size than ε₂. The loss matters least at 1.36 eV, where ε is 6.8 + 0.47i across c and −3.9 + 3.0i along c. Its lower end is set by the negative ε₁, and just beyond it ε is −7.9 + 8.1i along c. Its upper end is set by the negative ε₁, and just beyond it ε is −1.5 + 1.5i along c.", "The remaining notes are on the crystal's structure and ground state.", "The ground state's Fermi level lies about 0.3 eV below a gap of about 1.6 eV, with 2 holes between them for every 20 atoms."]}, "run_times": {"this_property": ["r²SCAN single point with independent-particle optics (20 atoms, 256 k-points, 213 bands, k·p interpolation between the k-points): 42 s on 16 vCPUs (AMD EPYC)."]}}